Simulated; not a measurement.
{"formula": "Zn3In4", "space_group": "P6/mmm", "property": "plasma frequency and Fermi velocity", "method": {"name": "r²SCAN", "program": "The DFT code and BoltzTraP2 26.3.1", "known_error": "In our tests on 28 metals, its plasma frequencies missed the measured ones by 13% in the median and were mostly too high, most of all in the magnets Fe and FeSn, at 1.7 and 2.6 times the measured."}, "notes": ["BoltzTraP2 interpolated the bands from 715 irreducible k-points. The sums over the Fermi surface are at 300 K, without spin–orbit coupling. The plasma frequency is Drude's, unscreened. All electrons are taken to have one mean free path λ, which isn't calculated. Correlations that make electrons heavier are left out."], "values": {"plasma_frequency_eV": 8.14, "rms_fermi_velocity_1e5_m_per_s": 12.9, "resistivity_times_mean_free_path_1e-16_ohm_m2": 10.2, "lowest_plasma_frequency_eV": 8.02, "highest_plasma_frequency_eV": 8.38, "resistivity_times_mean_free_path_along_best_axis_1e-16_ohm_m2": 10.0, "resistivity_times_mean_free_path_along_worst_axis_1e-16_ohm_m2": 10.3}, "structure": {"cell": {"a": 5.168, "c": 6.512}, "sites": [["Zn", "3f", 0.5, 0, 0], ["In", "2d", "1/3", "2/3", 0.5], ["In", "2e", 0, 0, 0.2483]], "relaxed_in": "r²SCAN", "starting_structure": "a calculated one from the Alexandria database"}, "ground_state": {"method": "r²SCAN", "program": "dft", "energy_above_hull_meV_per_atom": 76, "magnetic_order": "none"}, "notes_on_the_results": {"notes": ["The plasma frequency is 8.02 eV in the ab plane and 8.38 along c, with a root mean square of 8.14. On their own k-mesh, these sums have 0.33 states per eV and atom at the Fermi level.", "The resistivity times λ is 10.3 × 10⁻¹⁶ Ω m² in the ab plane and 10.0 along c, with a harmonic mean of 10.2."]}, "run_times": {"this_property": ["r²SCAN single point with band energies, 2 runs (7 atoms, 384 k-points): 10 s (bands at 48 k-points) and 14 s (bands at 126 k-points) on 4 vCPUs (AMD EPYC).", "r²SCAN single point with band energies, 5 runs (7 atoms, 384 k-points): from 7 s (bands at 296 k-points) to 10 s (bands at 320 k-points) on 16 vCPUs (AMD EPYC), summing to 46 s.", "BoltzTraP2, band interpolation and Boltzmann transport, 4 runs (7 atoms, 8 bands): from 14 s (126 irreducible k-points) to 19 s (715 irreducible k-points) on 4 vCPUs (AMD EPYC), summing to 66 s.", "Together these used 18 vCPU-minutes."]}}